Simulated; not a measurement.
{"material": "amorphous Ge₂₇Ag₁₈Te₃₀Se₂₅", "nominal_atomic_percent": {"Ag": 18.0, "Ge": 27.0, "Se": 25.0, "Te": 30.0}, "how_its_cells_were_made": "The learned potential PET-MAD-S 1.6 cooled 6 melts of about 100 atoms (starting temperature 1000 K) at 7.7 to 7.9 K/ps, under 1 GPa and with its pressure corrected to DFT's, to 45% of their starting temperature, and then to 300 K in a few ps. VASP, in r²SCAN+rVV10 without spin, then relaxed each glass's atoms and volume at 0 K. The melts were cooled under a load, which was chosen to bring six trial glasses near their measured densities. So fast a quench leaves more disorder than a real glass has, and the composition may really crystallise or unmix.", "cell": "Number 2 of 6. One cell's values scatter about the glass's.", "atoms_in_the_cell": {"Ag": 18, "Ge": 27, "Se": 25, "Te": 30}, "structure": {"method": "A learned potential's quench, last relaxed in r²SCAN+rVV10 by our DFT code.", "cubic_cell_side_angstrom": 13.948, "positions_angstrom": {"Ag": [[1.72, 7.28, 3.72], [5.17, 7.49, 0.31], [12.64, 10.31, 6.24], [8.31, 10.09, 0.17], [8.55, 9.53, 11.17], [5.12, 3.76, 7.88], [11.82, 5.8, 6.19], [9.72, 1.58, 1.71], [2.24, 13.75, 2.04], [2.47, 5.02, 5.32], [7.34, 6.28, 11.03], [4.25, 12.36, 3.71], [7.88, 11.5, 9.14], [11.69, 13.46, 1.71], [7.41, 4.38, 3.85], [9.02, 0.69, 6.14], [5.34, 10.4, 13.84], [3.4, 11.29, 11.75]], "Ge": [[0.28, 8.6, 2.07], [9.14, 6.49, 1.04], [7.3, 7.55, 7.3], [2.75, 4.05, 11.31], [7.46, 12.12, 3.03], [4.11, 8.07, 8.26], [11.29, 13.41, 8.93], [11.64, 6.19, 1.94], [0.33, 6.61, 11.48], [3.29, 1.08, 6.23], [13.88, 11.4, 4.19], [11.54, 1.85, 13.77], [1.2, 11.74, 0.73], [8.24, 13.41, 13.27], [0.46, 4.87, 8.47], [11.3, 3.95, 10.31], [2.16, 10.32, 6.43], [5.41, 2.03, 12.26], [1.66, 9.01, 12.36], [1.28, 13.28, 9.03], [0.42, 3.68, 0.44], [11.0, 7.76, 9.83], [5.46, 4.78, 0.72], [13.37, 1.01, 6.03], [9.27, 8.76, 4.13], [11.71, 11.08, 9.72], [8.47, 4.09, 8.27]], "Se": [[7.73, 7.62, 13.39], [2.58, 3.18, 7.11], [2.26, 9.5, 0.77], [1.54, 13.38, 6.48], [2.27, 6.04, 9.85], [12.86, 7.63, 0.37], [12.11, 4.37, 0.15], [10.68, 2.0, 11.46], [7.72, 1.57, 12.2], [5.28, 6.36, 6.83], [5.72, 10.62, 2.46], [7.93, 7.14, 3.08], [13.24, 0.75, 9.35], [4.44, 2.59, 0.41], [7.49, 0.09, 1.54], [6.75, 8.38, 9.48], [9.2, 6.23, 7.22], [7.66, 9.42, 5.79], [0.97, 3.24, 2.73], [7.13, 11.63, 12.18], [13.64, 4.11, 10.76], [7.22, 12.88, 5.16], [2.26, 10.63, 3.98], [10.06, 5.86, 11.14], [13.12, 10.84, 1.89]], "Te": [[13.77, 5.21, 3.87], [7.2, 2.88, 6.16], [2.04, 5.59, 13.53], [11.79, 8.15, 4.45], [0.16, 10.77, 8.72], [4.39, 7.42, 2.98], [4.31, 8.67, 11.83], [4.66, 4.69, 3.36], [13.78, 0.03, 3.43], [0.22, 1.3, 13.32], [11.39, 13.01, 6.3], [11.28, 9.52, 11.82], [8.15, 3.99, 1.05], [5.03, 0.62, 8.19], [9.67, 10.81, 2.46], [10.1, 9.83, 8.11], [4.12, 13.1, 0.03], [11.09, 3.38, 7.75], [3.61, 0.29, 11.45], [10.77, 12.81, 13.14], [4.85, 10.37, 6.63], [10.18, 4.59, 4.14], [4.11, 1.09, 3.75], [4.91, 11.81, 9.01], [8.79, 0.17, 8.9], [1.83, 7.61, 6.5], [13.12, 7.32, 8.29], [0.57, 11.67, 12.11], [5.44, 4.24, 10.78], [10.75, 1.95, 4.25]]}}, "density": {"method": "The volume that VASP's r²SCAN+rVV10 gave after the learned potential's quench.", "known_error": "It was about 4% under the measured density in 32 chalcogenide glasses and films.", "g_per_cm3": 5.94}, "thermal_conductivity": {"method": "Calculated by the harmonic theory of Allen and Feldman, in r²SCAN+rVV10 without spin, by our plane-wave PAW DFT code. That relaxed the cell's atoms again at its volume, to 0.003 eV/Å, and found its force constants by perturbation theory, at 420 eV and Γ. They were interpolated to 4×4×4 wavevectors. The long-ranged forces of the Born charges are left out in this cell, where the filled and empty levels at that k-point, which may be a defect's, lie within 0.5 eV, and the levels there are smeared by 0.05 eV. A mode's diffusivity sums its couplings to the others by the heat flux, and we gave that sum's delta function a Gaussian's standard deviation of 0.33 meV, which is four spacings of the lower half of the modes. The modes have Bose–Einstein statistics, and the structure is frozen at every temperature. Anharmonicity, the long free paths of sound waves, any electrons' heat and a film's interfaces are left out.", "known_error": "It usually reads low, and it failed its check on changes. For about 35 chalcogenide glasses and films at room temperature, it gave a median of about 0.75 of the measured value, and 0.6 to 1.15 for eight in ten. Most bulk selenides read about 0.7, as did Ge₂Sb₂Te₅, the best-measured film, while one laboratory's films and two Te-rich glasses mostly read high. It followed the changes among bulk Ge–Ga–Se glasses, but among like tellurides it did worse than assuming none. Other temperatures are unchecked, and many such glasses soften or crystallise below 600 K.", "cautions": ["Some of these results are doubtful; see the notes after them."], "at_300_k_w_per_m_k": 0.18, "along_x_y_and_z_at_300_k_w_per_m_k": [0.185, 0.193, 0.162], "by_temperature_w_per_m_k": {"100 K": 0.167, "150 K": 0.175, "200 K": 0.178, "250 K": 0.179, "300 K": 0.18, "400 K": 0.181, "500 K": 0.182, "600 K": 0.182}, "notes_on_the_results": {"cautions": ["In this cell, some interpolated modes away from Γ are imaginary, and are left out."]}}, "run_times": ["r²SCAN+rVV10 relaxation, perturbation theory and Allen–Feldman sums in our DFT code (100 atoms): 3,395 s on 16 vCPUs (AMD EPYC)."]}